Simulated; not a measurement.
{"formula": "BaSc2S4", "space_group": "Pnma", "property": "Seebeck coefficient against doping and temperature", "of": {"carriers": "holes"}, "method": {"name": "Boltzmann equation at a constant relaxation time, on r²SCAN's bands with spin–orbit coupling", "program": "The DFT code and BoltzTraP2 26.3.1", "known_error": "In our only tests with gaps over 1 eV in r²SCAN, on three oxides and TiCoSb, whose gaps reach 2.2 eV, it fell short of all 14 measured coefficients, typically by a third. Our checks add no k-points between the lines that a note describes, so a value can occasionally be off by several times what they show, above all where many bands cross near an edge, as in a supercell."}, "notes": ["Each mass is that of one parabolic band with as many holes and the same conductivity or Seebeck coefficient.", "The values without an axis are for grains of all orientations side by side.", "While one sign of carrier conducts, the coefficient depends on how the relaxation time changes with energy, and not on its length. The second set of values has scattering in proportion to the density of states, which in doped crystals missed measurements by more, nearly always falling short, and sometimes had the wrong sign.", "Doping only moves the Fermi level in the static crystal's bands, which is crude at 10²¹ per cm³. Phonon drag and polarons are left out, and whether the crystal can be so doped or so heated isn't calculated.", "The remaining notes are on the crystal's structure and ground state.", "The gap in r²SCAN is typically 20 to 30% too narrow, by our tests."], "values": {"net_doping_per_cm3": [1e+18, 1e+19, 1e+20, 1e+21], "seebeck_coefficient_microvolt_per_K": {"300 K": [498, 303, 134, 49], "600 K": [613, 416, 230, 97], "900 K": [684, 486, 294, 133]}, "seebeck_coefficient_with_scattering_by_density_of_states_microvolt_per_K": {"300 K": [441, 246, 73, 13], "600 K": [532, 335, 147, 35], "900 K": [596, 398, 206, 64]}, "seebeck_coefficient_by_axis_microvolt_per_K": {"a": {"300 K": [483, 287, 111, 20], "600 K": [573, 376, 186, 44], "900 K": [629, 431, 238, 72]}, "b": {"300 K": [543, 347, 178, 75], "600 K": [678, 481, 291, 131], "900 K": [744, 546, 351, 169]}, "c": {"300 K": [513, 319, 156, 41], "600 K": [635, 438, 250, 97], "900 K": [697, 499, 305, 130]}}, "conductivity_over_relaxation_time_1e18_per_ohm_m_s": {"300 K": [0.032, 0.32, 2.8, 18], "600 K": [0.026, 0.25, 2.4, 18], "900 K": [0.021, 0.21, 2.0, 16]}, "conductivity_over_relaxation_time_by_axis_1e18_per_ohm_m_s": {"a": {"300 K": [0.063, 0.62, 5.1, 17], "600 K": [0.041, 0.4, 3.5, 15], "900 K": [0.027, 0.27, 2.4, 13]}, "b": {"300 K": [0.015, 0.15, 1.7, 23], "600 K": [0.019, 0.19, 2.0, 23], "900 K": [0.021, 0.21, 2.1, 23]}, "c": {"300 K": [0.018, 0.18, 1.8, 15], "600 K": [0.017, 0.17, 1.7, 14], "900 K": [0.015, 0.15, 1.5, 13]}}, "undoped_seebeck_coefficient_microvolt_per_K": {"900 K": -310}, "undoped_seebeck_coefficient_with_scattering_by_density_of_states_microvolt_per_K": {"900 K": -666}, "undoped_seebeck_coefficient_by_axis_microvolt_per_K": {"a": {"900 K": 242}, "b": {"900 K": -584}, "c": {"900 K": -270}}, "undoped_conductivity_over_relaxation_time_1e18_per_ohm_m_s": {"900 K": 0.0002}, "undoped_conductivity_over_relaxation_time_by_axis_1e18_per_ohm_m_s": {"a": {"900 K": 0.00015}, "b": {"900 K": 0.00032}, "c": {"900 K": 0.00014}}, "undoped_carriers_of_each_sign_per_cm3": {"900 K": 3300000000000000.0}, "fermi_level_below_the_valence_band_top_eV": {"300 K": [-0.09, -0.02, 0.06, 0.23], "600 K": [-0.24, -0.12, 0.01, 0.21], "900 K": [-0.42, -0.24, -0.05, 0.18]}, "conductivity_mass_in_electron_masses": {"300 K": [0.88, 0.89, 0.99, 1.5], "600 K": [1.1, 1.1, 1.2, 1.6], "900 K": [1.3, 1.3, 1.4, 1.7]}, "seebeck_mass_in_electron_masses": {"300 K": [1.0, 1.0, 1.1, 1.7], "600 K": [1.3, 1.3, 1.3, 1.7], "900 K": [1.5, 1.5, 1.5, 1.7]}, "highest_power_factor_over_relaxation_time_1e10_W_per_m_K2_s": {"300 K": 5.4, "600 K": 17, "900 K": 29}, "doping_at_that_power_factor_per_cm3": {"300 K": 4e+20, "600 K": 6e+20, "900 K": 8e+20}, "seebeck_coefficient_at_that_power_factor_microvolt_per_K": {"300 K": 79, "600 K": 120, "900 K": 144}, "with_a_coefficient_of_at_least_100_microvolt_per_K": {"highest_power_factor_over_relaxation_time_1e10_W_per_m_K2_s": {"300 K": 5.3}, "doping_at_that_power_factor_per_cm3": {"300 K": 2e+20}, "seebeck_coefficient_at_that_power_factor_microvolt_per_K": {"300 K": 101}}, "gap_of_these_bands_eV": 1.65}, "structure": {"cell": {"a": 11.963, "b": 3.841, "c": 13.92}, "sites": [["Ba", "4c", 0.2404, 0.25, 0.1651], ["Sc", "4c", 0.0626, 0.25, 0.3929], ["Sc", "4c", 0.0776, 0.25, 0.9002], ["S", "4c", 0.0794, 0.25, 0.5746], ["S", "4c", 0.295, 0.25, 0.8503], ["S", "4c", 0.3824, 0.25, 0.5221], ["S", "4c", 0.475, 0.25, 0.2836]], "relaxed_in": "r²SCAN", "starting_structure": "a calculated one from the Alexandria database"}, "ground_state": {"method": "r²SCAN", "program": "dft", "energy_above_hull_meV_per_atom": 0, "magnetic_order": "none"}, "notes_on_the_results": {"notes": ["The bands have a gap of 1.65 eV, against a gap of 1.67 eV without spin–orbit coupling.", "The sums count the calculated bands' states within 1.2 eV of the band edges, with BoltzTraP2's limit on the Fermi function's argument (fd._FD_XMAX) set to 60. For the second set, our script finds the mean squared velocity at each energy in bins of 0.005 meV, on up to eight randomly shifted k-meshes.", "BoltzTraP2 interpolated the bands from 414 k-points that symmetry leaves distinct, and misses further points near the edges by about 2 meV. The crystal's lattice planes lie up to 13.9 Å apart, so each k-point near a band edge was put on a line of 16 across the zone, at right angles to those planes. As a check, the sums were repeated with lines of half as many, and with a Fourier series that is smoother from one line to the next, each time with other random shifts. That changes the given tables of Seebeck coefficients and conductivities by 3% or less, with a coefficient's size taken as at least 86 μV/K and at most 500.", "The undoped values hang on the gap, and the coefficient above all on the assumption that electrons and holes have the same relaxation time. At 900 K they hold only for a perfect crystal, since a real one's defects can outnumber so few carriers. At 300 and 600 K so few carriers cross the gap that they aren't given.", "The highest power factor is sought among the dopings of 10¹⁷ to 10²¹ per cm³ that give the coefficient the carriers' own sign, and leave the Fermi level within 0.5 eV of the gap. At 300 K its coefficient is under 100 μV/K in size, so the carriers' own conduction of heat would leave a poor thermoelectric."]}, "run_times": {"this_property": ["r²SCAN+SOC single point with band energies, 3 runs (28 atoms, 20 k-points): from 27 s (bands at 22 k-points) to 90 s (bands at 63 k-points) on 16 vCPUs (Intel Xeon), summing to 3.4 min.", "r²SCAN+SOC single point with band energies, 2 runs (28 atoms, 20 k-points): 2.6 min (bands at 154 k-points) and 9.7 min (bands at 153 k-points) on 16 vCPUs (Intel Xeon).", "BoltzTraP2, band interpolation and Boltzmann transport, 3 runs (28 atoms, 26 bands): from 12 s (221 irreducible k-points) to 16 s (414 irreducible k-points) on 4 vCPUs (Intel Xeon), summing to 43 s.", "Together these used 4.2 vCPU-hours."]}}